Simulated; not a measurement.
{"formula": "NiRh2Ir8", "space_group": "C2/m", "property": "band gap", "method": {"name": "HSE06, without phonons or spin–orbit coupling", "program": "dft", "known_error": "In our tests HSE06 closed several narrow gaps, of up to 0.3 eV, and an optical one of 0.75 eV. A zero can also be false where the real crystal has a lower symmetry."}, "caution": "Some of these results are doubtful; see the notes after them.", "structure": {"cell": {"a": 13.743, "b": 3.805, "c": 6.03, "beta": 105.24}, "sites": [["Ni", "2a", 0, 0, 0], ["Rh", "4i", 0.2707, 0, 0.3599], ["Ir", "4i", 0.0901, 0, 0.4575], ["Ir", "4i", 0.1806, 0, 0.9055], ["Ir", "4i", 0.3647, 0, 0.82], ["Ir", "4i", 0.4556, 0, 0.2697]], "relaxed_in": "r²SCAN", "starting_structure": "a calculated one from the Alexandria database"}, "values": {"band_gap_eV": 0.0}, "ground_state": {"method": "r²SCAN", "program": "dft", "energy_above_hull_meV_per_atom": 20, "band_gap_eV": 0.0, "band_gap_with_spin_orbit_eV": 0.0, "magnetic_order": "antiferromagnetic", "kind_of_order_is_decided_in_this_method": false}, "notes_on_the_results": {"notes": ["The moments change markedly in HSE06: one on Ni is 1.22 μB, against 0.42 μB in r²SCAN.", "In a metal a hybrid usually overstates the moments of d electrons, so the larger moment needn't be the right one.", "The remaining notes are on the crystal's structure and ground state.", "The magnetic order is undecided, since the lowest states are too close to rank with confidence. Only some starts reach its moments, and DFT often gives such a metal moments that the real one lacks, so this one's may not be real.", "Spin–orbit coupling takes the ground state's largest spin moment from 0.38 to 0.10 μB."]}, "run_times": {"this_property": ["HSE06 single point with band energies (22 atoms, 54 k-points, bands at 15 k-points, spin-polarised): 3.2 min on 32 vCPUs (Intel Xeon).", "HSE06 single point (22 atoms, 54 k-points, spin-polarised): 85 s on 16 vCPUs (AMD EPYC).", "Together these used 2.1 vCPU-hours."]}}